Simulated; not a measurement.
{"formula": "Ca2SiO4", "space_group": "Pnma", "property": "dielectric response", "method": {"name": "r²SCAN perturbation theory, at 0 K", "program": "dft", "known_error": "In our tests against measurements, in r²SCAN, electronic permittivities of main-group and closed-shell compounds were typically 4% too high (65 crystals)."}, "notes": ["The indices and the reflectance, at normal incidence, hold well below the gap and above the vibrations, and the polarisability is by Clausius and Mossotti's relation. A single permittivity is a mean over directions, and the single index and the reflectance follow from the mean electronic permittivity. The principal indices are listed lowest first, and the birefringence is their spread.", "Tensors have x along a and y in the plane of a and b, and a Born tensor is that of the atom at its site's listed position, with a row for each direction of the field. An element's sites are numbered in the structure's order.", "The listed frequencies are harmonic, at Γ and transverse, with each degenerate set given once, and a negative one is imaginary. Stability away from Γ wasn't calculated.", "The remaining notes are on the crystal's structure and ground state.", "A crystal with this formula and space group has been made, but this one began from another, predicted structure, and needn't have the same arrangement of atoms.", "The gap in r²SCAN is typically 20 to 30% too narrow, by our tests."], "caution": "Some of these results are doubtful; see the notes after them.", "values": {"static_permittivity": null, "electronic_permittivity": 2.99, "ionic_permittivity": null, "refractive_index": 1.73, "principal_refractive_indices": [1.728, 1.729, 1.734], "birefringence": 0.006, "reflectance_below_the_gap": 0.072, "electronic_polarisability_Å3_per_formula_unit": 8.67, "static_permittivity_tensor": null, "electronic_permittivity_tensor": [[2.99, 0, 0], [0, 2.99, 0], [0, 0, 3.01]], "born_charges_e": [{"site": "Ca1", "mean": 2.4, "tensor": [[2.41, 0.09, 0.16], [-0.01, 2.36, -0.09], [0.11, 0.07, 2.43]]}, {"site": "Ca2", "mean": 2.46, "tensor": [[2.4, 0, -0.1], [0, 2.56, 0], [-0.14, 0, 2.41]]}, {"site": "Si", "mean": 2.95, "tensor": [[2.89, 0, -0.01], [0, 3.0, 0], [-0.01, 0, 2.97]]}, {"site": "O1", "mean": -1.98, "tensor": [[-2.53, 0, -0.03], [0, -1.67, 0], [-0.06, 0, -1.73]]}, {"site": "O2", "mean": -1.94, "tensor": [[-1.86, 0, -0.17], [0, -1.56, 0], [-0.16, 0, -2.4]]}, {"site": "O3", "mean": -1.95, "tensor": [[-1.65, -0.24, -0.27], [-0.22, -2.34, -0.28], [-0.24, -0.31, -1.84]]}], "infrared_active_frequencies_cm-1": [-30, 29, 123, 132, 142, 144, 183, 184, 194, 227, 235, 249, 249, 268, 270, 290, 311, 317, 332, 341, 399, 407, 416, 496, 501, 516, 528, 553, 827, 828, 866, 878, 909, 921, 934], "permittivity_that_each_adds": null, "other_optical_frequencies_cm-1": [45, 48, 70, 76, 115, 129, 134, 146, 177, 195, 198, 200, 217, 222, 227, 233, 247, 259, 283, 295, 297, 300, 303, 304, 314, 385, 399, 409, 415, 428, 505, 511, 516, 519, 525, 549, 550, 830, 833, 868, 908, 908, 932, 950, 968, 980], "highest_polar_longitudinal_frequency_cm-1": 1017}, "measured": ["Measured: refractive index 1.642 (powder, at 589 nm, least principal value, petrographic microscope).", "Measured: size of the birefringence 0.012 (γ)."], "structure": {"cell": {"a": 9.698, "b": 7.015, "c": 5.345}, "sites": [["Ca", "4a", 0, 0, 0], ["Ca", "4c", 0.151, 0.25, 0.4904], ["Si", "4c", 0.3211, 0.25, 0.9917], ["O", "4c", 0.1527, 0.25, 0.9492], ["O", "4c", 0.3653, 0.25, 0.2892], ["O", "8d", 0.1181, 0.5609, 0.356]], "relaxed_in": "r²SCAN", "starting_structure": "a calculated one from the Materials Project"}, "ground_state": {"method": "r²SCAN", "program": "dft", "energy_above_hull_meV_per_atom": 40, "magnetic_order": "none"}, "notes_on_the_results": {"notes": ["The static permittivity is too unsure to count as a result. A polar vibration, at 30i cm⁻¹, is too near zero to tell whether the crystal would distort, since for such a vibration a real frequency under 31 cm⁻¹ can't be told from an imaginary one. From the electrons and the real vibrations alone, the static permittivity would be 8.32 along a, 9.38 along b and 40.7 along c, with a mean of 19.5. That leaves out a polar vibration that came out imaginary or at zero, so a real crystal's value may be far higher for a field along that vibration's dipole.", "The lowest optical vibration's kinetic energy is 64% O and 29% Ca, and the highest one's 59% O and 41% Si.", "By site, the lowest vibration's kinetic energy is 53% O3 and 25% Ca2.", "The structure's symmetry forbids piezoelectricity.", "The remaining notes are on the crystal's structure and ground state.", "The crystal lies 40 meV per atom above another structure of this formula, a measured one (COD 9014595) in space group Pnma too but with its atoms arranged differently."]}, "run_times": {"this_property": ["r²SCAN DFPT Γ-point phonons, permittivity and Born charges with their ground state (28 atoms, 36 k-points, further k-points of its own for the field's response): 1.8 min on 16 vCPUs (Intel Xeon)."]}}